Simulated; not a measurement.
{"formula": "Sc3Rh2Si3", "space_group": "Cmcm", "property": "relaxed structure and formation energy", "method": {"name": "r²SCAN", "program": "dft", "known_error": "On alloys and other crystals with few anions or none in our tests, it missed measured formation enthalpies by 0.05 eV per atom and volumes by 1.5% on average. Its competing phases and elements may have used any of our builds. Put on one zero, their energies agreed within 0.13 meV per atom in nine of ten, but about one magnetic run in fifty ended in another state."}, "notes": ["A learned potential took the relaxation's first steps, and DFT finished it. No distortion of lower symmetry was looked for, except any that an order of spins or orbitals brings, so the crystal may be unstable against one.", "The hull is built from a list of measured and predicted phases of these elements, in the same method. Most of those were relaxed by a learned potential and then loosely by DFT, which in a few left the potential's cell as it was.", "In our tests the cohesive energies of 22 transition metals missed by 0.4 eV per atom on average, and a compound carries its elements' errors in proportion.", "The states at the Fermi level are averaged over about 0.1 eV.", "A label such as Sc1 counts that element's sites, in the structure's order.", "The formation energy is relative to hcp Sc (ferromagnetic in r²SCAN, unlike the real metal; the moments lower that metal by about 40 meV per Sc atom), fcc Rh and diamond Si.", "Our list of phases has no other structure of this formula, so none was compared."], "values": {"formation_energy_eV_per_atom": -1.087, "energy_above_hull_meV_per_atom": 17, "cohesive_energy_eV_per_atom": 5.71, "band_gap_eV": 0.0, "states_at_fermi_level_per_eV_per_atom": 0.45, "unenhanced_sommerfeld_coefficient_mJ_per_K2_per_mol_of_atoms": 1.05, "density_g_per_cm3": 5.29, "volume_Å3_per_atom": 16.67, "magnetic_order": "none", "dimensions_of_bonding": 3, "is_polar": false, "nearest_neighbours_Å": {"Rh–Si": 2.37, "Sc–Si": 2.76}, "neighbours": {"Sc1": "5 Si (2 at 2.76, 2 at 2.81 and 1 at 3.14 Å), 4 Rh at 3.02 Å and 6 Sc (2 at 3.30 and 4 at 3.54 Å)", "Sc2": "6 Si (2 at 2.79, 2 at 2.86 and 2 at 2.91 Å), 4 Rh (3 at 2.95 and 1 at 3.02 Å) and 5 Sc at 3.30 to 3.54 Å [1 more Si at 3.38 Å]", "Rh": "4 Si (2 at 2.37, 1 at 2.43 and 1 at 2.52 Å), 6 Sc (3 at 2.95 and 3 at 3.02 Å) and 2 Rh at 3.04 Å", "Si1": "2 Rh at 2.52 Å (118° apart) and 7 Sc (4 at 2.79, 2 at 2.81 and 1 at 3.14 Å)", "Si2": "3 Rh (2 at 2.37 and 1 at 2.43 Å), 1 Si at 2.42 Å and 5 Sc (1 at 2.76, 2 at 2.86 and 2 at 2.91 Å)"}, "lowest_mixture_of_other_formulas": [{"formula": "ScRhSi", "space_group": "Pnma", "share_of_atoms": 0.562, "formation_energy_eV_per_atom": -1.174, "structure_is_from": "the Materials Project"}, {"formula": "Sc3RhSi3", "space_group": "Pnma", "share_of_atoms": 0.438, "formation_energy_eV_per_atom": -1.013, "structure_is_from": "the Materials Project"}], "energy_above_that_mixture_meV_per_atom": 17}, "structure": {"cell": {"a": 4.016, "b": 10.224, "c": 12.992}, "sites": [["Sc", "4c", 0, 0.1507, 0.25], ["Sc", "8f", 0, 0.4235, 0.1147], ["Rh", "8f", 0, 0.2842, 0.5837], ["Si", "4c", 0, 0.8433, 0.25], ["Si", "8f", 0, 0.1064, 0.0407]], "relaxed_in": "r²SCAN", "before_relaxation": {"source": "a calculated one from the Open Quantum Materials Database", "space_group": "Cmcm", "cell": {"a": 4.031, "b": 10.262, "c": 13.035}, "sites": [["Sc", "4c", 0, 0.1501, 0.25], ["Sc", "8f", 0, 0.4244, 0.1152], ["Rh", "8f", 0, 0.2841, 0.5848], ["Si", "4c", 0, 0.8445, 0.25], ["Si", "8f", 0, 0.1058, 0.0409]]}}, "notes_on_the_results": {"notes": ["The relaxed crystal is itself among the listed phases, one built by analogy.", "No lower state came from starting with parallel or opposed spins."]}, "run_times": {"relaxation_and_ground_state": ["The learned potential PET-MAD, first guess at the structure, which DFT may not use (16 atoms): 14 s on 4 vCPUs (AMD EPYC).", "r²SCAN single point, 2 runs (16 atoms): 16 s (40 k-points, spin-polarised) and 16 s (180 k-points, light settings) on 4 vCPUs (AMD EPYC).", "r²SCAN single point, 9 runs: from 10 s (16 atoms, 180 k-points, spin-polarised, light settings) to 27 s (32 atoms, 90 k-points, spin-polarised, light settings) on 16 vCPUs (AMD EPYC), summing to 2.4 min.", "r²SCAN relaxation (16 atoms, 180 k-points, 7 steps): 13 s on 16 vCPUs (AMD EPYC).", "r²SCAN single point with band energies (16 atoms, 160 k-points, bands at 198 k-points): 15 s on 16 vCPUs (AMD EPYC).", "Together these used 49 vCPU-minutes."]}}